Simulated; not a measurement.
{"formula": "Sr3TiGe2O9", "space_group": "P-3m1", "property": "relaxed structure and formation energy", "method": {"name": "r²SCAN", "program": "dft", "known_error": "On oxides and halides in our tests, it missed measured formation enthalpies by 0.07 eV per atom and volumes by 1% on average. Its competing phases and elements may have used any of our builds. Put on one zero, their energies agreed within 0.13 meV per atom in nine of ten, but about one magnetic run in fifty ended in another state."}, "notes": ["A learned potential took the relaxation's first steps, and DFT finished it. No distortion of lower symmetry was looked for, except any that an order of spins or orbitals brings, so the crystal may be unstable against one.", "The hull is built from a list of measured and predicted phases of these elements, in the same method. Most of those were relaxed by a learned potential and then loosely by DFT, which in a few left the potential's cell as it was.", "In our tests the cohesive energies of 22 transition metals missed by 0.4 eV per atom on average, and a compound carries its elements' errors in proportion.", "A label such as Sr1 counts that element's sites, in the structure's order.", "Our list of phases has no other structure of this formula, so none was compared.", "In a wide-gap oxide of Ti, V, Nb, Ta, Mo or W, the gap in r²SCAN is typically 0 to 15% below the measured edge of absorption, by our tests."], "structure": {"cell": {"a": 5.425, "c": 6.646}, "sites": [["Sr", "1a", 0, 0, 0], ["Sr", "2d", "1/3", "2/3", 0.3303], ["Ti", "1b", 0, 0, 0.5], ["Ge", "2d", "1/3", "2/3", 0.8346], ["O", "3e", 0.5, 0, 0], ["O", "6i", 0.1695, 0.8305, 0.6703]], "relaxed_in": "r²SCAN", "before_relaxation": {"source": "a calculated one from the Alexandria database", "space_group": "P-3m1", "cell": {"a": 5.492, "c": 6.726}, "sites": [["Sr", "1a", 0, 0, 0], ["Sr", "2d", "1/3", "2/3", 0.3296], ["Ti", "1b", 0, 0, 0.5], ["Ge", "2d", "1/3", "2/3", 0.8335], ["O", "3e", 0.5, 0, 0], ["O", "6i", 0.1691, 0.8309, 0.6696]]}}, "values": {"formation_energy_eV_per_atom": -2.801, "energy_above_hull_meV_per_atom": 31, "cohesive_energy_eV_per_atom": 5.69, "band_gap_eV": 3.03, "gap_is_direct": false, "least_direct_gap_eV": 3.29, "density_g_per_cm3": 5.88, "volume_Å3_per_atom": 11.29, "magnetic_order": "none", "dimensions_of_bonding": 3, "is_polar": false, "nearest_neighbours_Å": {"Ge–O": 1.89, "Ti–O": 1.95, "Sr–O": 2.7}, "neighbours": {"Sr1": "12 O at 2.71 Å [SrO₁₂ cuboctahedron]", "Sr2": "12 O (3 at 2.70, 6 at 2.71 and 3 at 2.73 Å) [SrO₁₂ cuboctahedron]", "Ti": "6 O at 1.95 Å [TiO₆ octahedron]", "Ge": "6 O (3 at 1.89 and 3 at 1.91 Å) [GeO₆ octahedron]", "O1": "2 Ge at 1.91 Å (180° apart) and 4 Sr (2 at 2.70 and 2 at 2.71 Å)", "O2": "1 Ge at 1.89 Å, 1 Ti at 1.95 Å (Ge–O–Ti 180°) and 4 Sr (3 at 2.71 and 1 at 2.73 Å)"}, "shortest_distances_of_other_pairs_Å": {"Sr–Ge": 3.29, "Sr–Ti": 3.32, "Sr–Sr": 3.82, "Ge–Ge": 3.83, "Ti–Ge": 3.84}, "lowest_mixture_of_other_formulas": [{"formula": "SrGeO3", "space_group": "P-1", "share_of_atoms": 0.667, "formation_energy_eV_per_atom": -2.521, "structure_is_from": "the Materials Project"}, {"formula": "SrTiO3", "space_group": "I4/mcm", "share_of_atoms": 0.333, "formation_energy_eV_per_atom": -3.454, "structure_is_from": "the Materials Project"}], "energy_above_that_mixture_meV_per_atom": 31}, "notes_on_the_results": {"notes": ["Through its 12 O, Sr1 shares faces with 6 Sr, 2 Ti and 6 Ge, and corners with 12 Sr. Through its 12 O, Sr2 shares faces with 6 Sr, 3 Ti and 5 Ge, and corners with 12 Sr. Through its 6 O, Ti shares faces with 8 Sr, and corners with 6 Ge. Through its 6 O, Ge shares faces with 8 Sr, and corners with 3 Ti and 3 Ge (Ge–O–Ge 180°).", "The formation energy is relative to fcc Sr (ferromagnetic in r²SCAN, unlike the real metal; the moments lower that metal by about 8 meV per Sr atom), ω-Ti (lower in r²SCAN than its usual form), diamond Ge and O₂ molecules.", "No moments survive from a start with parallel spins.", "The band gap is indirect, from A to Γ. The least direct gap lies at a point near k = (0, 0, 0.14). Here k is in the reciprocal axes of the conventional cell."]}, "run_times": {"relaxation_and_ground_state": ["The learned potential PET-MAD, first guess at the structure, which DFT may not use (15 atoms): 10 s on 4 vCPUs (AMD EPYC).", "r²SCAN single point, 2 runs (15 atoms): 13 s (72 k-points, spin-polarised) and 15 s (288 k-points) on 4 vCPUs (AMD EPYC).", "r²SCAN relaxation (15 atoms, 72 k-points, 5 steps): 12 s on 4 vCPUs (AMD EPYC).", "r²SCAN single point with band energies, 3 runs (15 atoms, 72 k-points): from 9 s (bands at 28 k-points) to 15 s (bands at 78 k-points) on 4 vCPUs (AMD EPYC), summing to 33 s.", "Together these used 5.5 vCPU-minutes."]}}